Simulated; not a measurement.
{"formula": "AgBi2GeTe4", "space_group": "P2/m", "property": "Bader charges", "method": {"name": "r²SCAN+rVV10, with Bader's analysis of the density", "program": "our DFT code", "known_error": "In our tests on over 100 crystals, our DFT code's and VASP's mean charges of an element differed by 0.01 e in the median, and by about 0.3 e at most, in perchlorates, where our DFT code's match a calculation with all the electrons."}, "notes": ["Sites are numbered by element in the order of the structure's list, and are given only where an element's atoms differ by 0.05 e or more.", "A Bader charge is not an oxidation state: in a salt it's usually smaller, and in an alloy it also counts how the atoms share the space.", "Our own script averages the atoms' charges, and gives any maximum of the density on a bond between two like atoms of a non-metal or metalloid to those atoms.", "Electrons between the atoms, as in an electride, count as an atom's unless the density has a maximum there.", "The values leave out spin–orbit coupling."], "values": {"mean_charges_e": {"Ag": 0.19, "Bi": 0.64, "Ge": 0.34, "Te": -0.45}, "charges_of_unlike_sites_e": {"Bi1": 0.57, "Bi2": 0.7}, "mean_basin_volumes_Å3": {"Ag": 21.1, "Bi": 27.9, "Ge": 21.0, "Te": 33.9}}, "structure": {"cell": {"a": 7.527, "b": 4.345, "c": 7.548, "beta": 109.01}, "sites": [["Ag", "1a", 0, 0, 0], ["Bi", "1f", 0, 0.5, 0.5], ["Bi", "1g", 0.5, 0, 0.5], ["Ge", "1e", 0.5, 0.5, 0], ["Te", "2m", 0.2578, 0, 0.772], ["Te", "2n", 0.2455, 0.5, 0.2308]], "relaxed_in": "r²SCAN+rVV10", "starting_structure": "a calculated one from the Alexandria database"}, "ground_state": {"method": "r²SCAN+rVV10", "program": "our DFT code", "energy_above_hull_meV_per_atom": 98, "magnetic_order": "none"}, "run_times": {"this_property": ["Our DFT code, r²SCAN+rVV10 single point with Bader charges (8 atoms, 384 k-points): 9 s on 16 vCPUs (AMD EPYC)."]}}